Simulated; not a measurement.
{"formula": "EuMgRh", "space_group": "P-62m", "property": "magnetic ground state among collinear orders", "method": {"name": "r²SCAN", "program": "dft", "known_error": "On compounds whose moments are Eu's in our tests, it told rightly whether a magnet has a net moment or is an antiferromagnet in 40 of 65, gave a net moment to 25 of the 51 antiferromagnets, and gave moments to all 6 that have no magnetic order. Its competing phases and elements may have used any of our builds. Put on one zero, their energies agreed within 0.13 meV per atom in nine of ten, but about one magnetic run in fifty ended in another state."}, "notes": ["The moments are spins alone, and a site's is that within a sphere whose radius is about 0.4 of its atom's shortest bond.", "A label such as Rh1 counts that element's sites, in the structure's order.", "The polarisation is averaged over about 0.1 eV.", "Eu's filled 4f levels lie too high, and can add states of one spin at the Fermi level, so the polarisation may be far too large.", "r²SCAN puts Eu's filled 4f levels too high, which narrows the gap of a compound of divalent Eu or closes it, and its volume can be 5% too small. It also binds trivalent Eu too weakly, by about 0.6 eV for each Eu atom beyond its usual error, in our test against measurement.", "r²SCAN can choose the wrong magnetic order in a metal."], "caution": "Some of these results are doubtful; see the notes after them.", "structure": {"cell": {"a": 7.272, "c": 4.269}, "sites": [["Eu", "3f", 0.4183, 0, 0], ["Mg", "3g", 0.7598, 0, 0.5], ["Rh", "1a", 0, 0, 0], ["Rh", "2d", "1/3", "2/3", 0.5]], "relaxed_in": "r²SCAN", "starting_structure": "a calculated one from the Alexandria database"}, "values": {"magnetic_order": "ferromagnetic", "kind_of_order_is_decided_in_this_method": true, "net_moment_μB_per_formula_unit": 6.95, "magnetisation_T": 1.24, "site_moments_μB": {"Eu": 6.72, "Rh1": -0.07, "Rh2": -0.18}, "spin_polarisation_at_fermi_level_percent": 51, "list_of_orders": [{"order": "parallel spins", "energy_meV_per_magnetic_atom": 0}, {"order": "spins opposed in 2/3 of the Eu–Eu pairs at 3.78 Å, all at 4.27 Å and 2/3 at 5.27 Å", "energy_meV_per_magnetic_atom": 6.2}, {"order": "spins opposed in 2/3 of the Eu–Eu pairs at 3.78 Å, all at 4.27 Å and none at 5.27 Å", "energy_meV_per_magnetic_atom": 6.2}, {"order": "spins opposed in 1/3 of the Eu–Eu pairs at 3.78 Å, none at 4.27 Å and 2/3 at 5.27 Å", "energy_meV_per_magnetic_atom": 7.3}]}, "ground_state": {"method": "r²SCAN", "program": "dft", "energy_above_hull_meV_per_atom": 13}, "notes_on_the_results": {"notes": ["By their coarse meshes of k-points, the list's energies can be several meV off.", "The crystal lies 13 meV per atom above another structure of this formula, one built by analogy with a form of PrMgRh, in space group Pnma.", "This is the lowest state found from nine collinear starts. The list's distances and energies, per Eu, are from rougher runs with fewer k-points, on the structure relaxed from parallel spins. With the full k-points, and relaxed only where that promised a gain, the best other state lies 4.6 meV per Eu higher. The list leaves out further states, from +10.1 up."]}}